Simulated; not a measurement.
{"formula": "Ca8PdN4", "space_group": "F-43m", "property": "band gap", "method": {"name": "HSE06, without phonons or spin–orbit coupling, but for the values that name the coupling", "program": "dft", "known_error": "In our tests on nine compounds of Pd, Pt or Ir without moments, none an oxide, fluoride or chloride, HSE06 missed the measured gap by 0.3 eV on average, either way."}, "notes": ["HSE06's band edges were sought on its k-mesh, at points where the ground state's bands lie at or near their edges, and where its own levels pointed to a narrower gap. So a place that symmetry doesn't fix is usually taken from those bands, and is only rough.", "The change that spin–orbit coupling makes to the gap is from HSE06 made self-consistent with it.", "Coordinates of k are in the reciprocal axes of the conventional cell."], "structure": {"cell": {"a": 10.533}, "sites": [["Ca", "16e", 0.1453, 0.1453, 0.1453], ["Ca", "16e", 0.6082, 0.6082, 0.6082], ["Pd", "4a", 0, 0, 0], ["N", "16e", 0.3761, 0.3761, 0.3761]], "relaxed_in": "r²SCAN", "starting_structure": "a calculated one from the Alexandria database"}, "values": {"band_gap_eV": 0.25, "gap_type": "indirect", "valence_top_at": "Γ", "conduction_bottom_at": "near k = (0.67, 0.67, 0.02)", "least_direct_gap_eV": 0.35, "least_direct_gap_at": "Γ", "band_gap_with_spin_orbit_eV": 0.23, "least_direct_gap_with_spin_orbit_eV": 0.31}, "ground_state": {"method": "r²SCAN", "program": "dft", "energy_above_hull_meV_per_atom": 82, "band_gap_eV": 0.19, "magnetic_order": "none"}, "run_times": {"this_property": ["HSE06 single point with band energies, 2 runs (13 atoms, 4×4×4 k-mesh): 23 s (bands at 1 k-point) and 28 s (bands at 2 k-points) on 16 vCPUs (AMD EPYC).", "HSE06 single point (13 atoms, 4×4×4 k-mesh): 18 s on 16 vCPUs (AMD EPYC).", "r²SCAN+SOC single point with band energies (13 atoms, 4×4×4 k-mesh, with a search for the band edges over many further k-points): 14 s on 16 vCPUs (AMD EPYC).", "HSE06+SOC single point with band energies, 2 runs (13 atoms, 4×4×4 k-mesh): 90 s (bands at 1 k-point) and 2.2 min (bands at 2 k-points) on 32 vCPUs (AMD EPYC).", "Together these used 2.4 vCPU-hours."]}}